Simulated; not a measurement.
{"formula": "SrCa3Ag4", "space_group": "P4/mmm", "property": "optical response and colour of a metal", "method": {"name": "r²SCAN", "program": "dft", "known_error": "In our tests on 21 metals, its reflectance near 633 nm missed the measured one by 4 percentage points in the median, but by 19 to 28 in copper, TiN and AuAl₂, and in an earlier test by 38 in VN."}, "notes": ["The spectrum is that of independent particles, without local fields or spin–orbit coupling. The free electrons' damping isn't calculated, but taken as 0.1 eV. The transitions between bands are smeared by 0.1 eV, and their lifetimes, which would smooth peaks and dips, are left out.", "A reflectance is a flat surface's at normal incidence, and the colour is that of its mirror reflection in daylight. They and ε are means over polarisations. The film is free-standing and has that mean ε, and the sunlight is AM1.5G. The sphere is far smaller than the wavelength, and a value for a range is a mean over photon energy. The dip is the lowest clear local minimum from 390 to 750 nm, and its place is only rough.", "r²SCAN puts the filled d bands of Ag too high, so any transitions from them begin too low, in a true metal by some tenths of an eV.", "The lowest plasmon is taken as the first energy at which ε₁ rises through zero with an ε₂ under 2, or under 5 if that zero is sharp. The strongest peak of energy loss can lie far higher."], "values": {"unscreened_plasma_energy_of_free_electrons_eV": 5.7, "least_unscreened_plasma_energy_over_polarisations_eV": 5.6, "polarisation_of_plasmon_and_onset": "none, as they are those of the mean ε", "lowest_plasmon_eV": 7.13, "interband_onset_eV": null, "reflectance_percent": {"450 nm": 51, "550 nm": 61, "633 nm": 56, "650 nm": 54}, "permittivity_at_633_nm": {"ε1": -5.2, "ε2": 11}, "dip_in_reflectance": {"wavelength_nm": 690, "reflectance_percent": 51}, "interband_ε2": {"0.5 eV": 11, "0.75 eV": 3.8, "1 eV": 3.3, "1.25 eV": 4.3, "1.5 eV": 6.1, "2 eV": 10, "3 eV": 4.5, "5 eV": 2.8}, "plasmonic_quality_−ε1/ε2_at_633_nm": 0.47, "colour_CIELAB": {"L*": 81, "a*": -3, "b*": 8, "C*": 8}, "sunlight_absorbed_by_an_opaque_piece_percent": 32, "daylight_through_a_10_nm_film_percent": 45, "width_of_hyperbolic_range_eV": 0.0, "absorption_of_a_small_sphere_in_water_um2_per_um3": {"400 to 700 nm": 42, "700 to 1350 nm": 9.8}, "mean_interband_ε2_from_800_to_2500_nm": 4.8}, "structure": {"cell": {"a": 5.314, "c": 7.417}, "sites": [["Sr", "1a", 0, 0, 0], ["Ca", "1b", 0, 0, 0.5], ["Ca", "1c", 0.5, 0.5, 0], ["Ca", "1d", 0.5, 0.5, 0.5], ["Ag", "4i", 0, 0.5, 0.2663]], "relaxed_in": "r²SCAN", "starting_structure": "a calculated one from the Alexandria database"}, "ground_state": {"method": "r²SCAN", "program": "dft", "energy_above_hull_meV_per_atom": 45, "magnetic_order": "none"}, "notes_on_the_results": {"notes": ["The free electrons' plasma energy is 5.70 eV (5.7 across c and 5.6 along c). The mean ε₁ first rises through zero at 4.03 eV, but with an ε₂ of 2.4 that is too damped to count as a plasmon. With such a loss a zero counts only if its width is under a fifth of its energy, and this one's width is 1.15 eV. The lowest zero that is sharp, or has little loss, is the plasmon at 7.13 eV. By axis, the lowest plasmons are: 7.17 eV (a zero at 4.02 eV is too damped) across c and 7.08 eV (a zero at 4.06 eV is too damped) along c.", "Up to 8 eV, the mean ε₂ of the transitions between bands has local peaks of 11 at 2.0 eV and 4.1 at 4.7 eV. It is already over 1 at 0.3 eV, the lowest energy that is looked at, so no onset is given. A clear window, in which it stays under 1 just above the plasmon, is looked for only where the plasmon lies under 5 eV.", "At 633 nm, depending on the polarisation, it reflects 57% across c and 55% along c, a contrast of 2 points.", "Between 0.5 and 5 eV, a small sphere of it in water absorbs with its most prominent peak at 3.52 eV, where its cross-section for each volume is 94 μm² per μm³ and ε is −2.1 + 3.2i for the polarisation that absorbs most. The sphere's plasmon needs ε₁ near −3.5 and a small ε₂.", "From 6.08 eV to 6.20 eV, ε₁ is negative for one polarisation and positive for another, and that is the widest of several such stretches. But to count as hyperbolic it has to be larger in size than ε₂ in both, and no such range is 0.05 eV wide. Within that stretch it comes nearest at 6.16 eV, where ε is −0.09 + 3.3i across c and 0.09 + 3.1i along c.", "The remaining notes are on the crystal's structure and ground state.", "Another structure of this formula, one from the Materials Project in space group Pmm2, lies 34 meV per atom below the crystal."]}, "run_times": {"this_property": ["r²SCAN single point with independent-particle optics (8 atoms, 256 k-points, 138 bands, k·p interpolation between the k-points): 68 s on 4 vCPUs (Intel Xeon)."]}}